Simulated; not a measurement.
{"formula": "Fe3Co", "space_group": "Pmma", "property": "magnetic ground state among collinear orders", "method": {"name": "r²SCAN", "program": "dft", "known_error": "On metals of V to Ni other than oxides and halides in our tests, it told rightly whether a magnet has a net moment or is an antiferromagnet in 82 of 96, made strong magnets' net moments 14% too large on average, and gave moments to 13 of 22 that have no magnetic order. Its competing phases and elements may have used any of our builds. Put on one zero, their energies agreed within 0.13 meV per atom in nine of ten, but about one magnetic run in fifty ended in another state."}, "notes": ["The moments are spins alone, and a site's is that within a sphere whose radius is about 0.4 of its atom's shortest bond.", "A label such as Fe1 counts that element's sites, in the structure's order.", "Moments that are too large can reverse the polarisation's sign, as they do in iron.", "r²SCAN puts the magnetic metals Cr, Fe and Co too low in energy beside many of their compounds, so one that has been made can seem unstable, most of all where that element is among its competing phases.", "In our tests r²SCAN made most magnetic metals' net moments too large, a few by over half. A weak moment can be several times too large, and even a large one may not be real."], "caution": "Some of these results are doubtful; see the notes after them.", "structure": {"cell": {"a": 2.831, "b": 4.022, "c": 8.059}, "sites": [["Fe", "2e", 0.25, 0, 0.1258], ["Fe", "2e", 0.25, 0, 0.6249], ["Fe", "2f", 0.25, 0.5, 0.3713], ["Co", "2f", 0.25, 0.5, 0.8773]], "relaxed_in": "r²SCAN", "starting_structure": "a calculated one from the Alexandria database"}, "values": {"magnetic_order": "ferromagnetic", "kind_of_order_is_decided_in_this_method": true, "net_moment_μB_per_formula_unit": 9.82, "magnetisation_T": 2.49, "site_moments_μB": {"Fe1": 2.87, "Fe2": 2.72, "Fe3": 2.83, "Co": 1.98}, "spin_polarisation_at_fermi_level_percent": -23, "list_of_orders": [{"order": "parallel spins", "energy_meV_per_magnetic_atom": 0}, {"order": "spins opposed in none of the Co–Co pairs at 2.43 Å, none of the Co–Fe3 pairs at 2.45 Å, none of the Co–Fe1 pairs at 2.46 Å, all of the Fe2–Fe2 pairs at 2.46 Å and none of the Fe1–Fe1 pairs at 2.47 Å", "energy_meV_per_magnetic_atom": 100}, {"order": "spins opposed in all of the Co–Co pairs at 2.43 Å, none of the Co–Fe3 pairs at 2.45 Å, none of the Co–Fe1 pairs at 2.46 Å, none of the Fe2–Fe2 pairs at 2.46 Å and all of the Fe1–Fe1 pairs at 2.47 Å", "energy_meV_per_magnetic_atom": 111}, {"order": "Co opposed to Fe (spins opposed in none of the Co–Co pairs at 2.43 Å, all of the Co–Fe3 pairs at 2.45 Å, all of the Co–Fe1 pairs at 2.46 Å, none of the Fe2–Fe2 pairs at 2.46 Å and none of the Fe1–Fe1 pairs at 2.47 Å) (1.3 μB on Co)", "energy_meV_per_magnetic_atom": 318}]}, "measured": ["Measured on Fe3Co (phase not stated): saturation magnetisation 2.504 T (298 K).", "Measured on Fe0.75Co0.25 (alloy, Im-3m): saturation moment per atom 2.45 μB (magnetization).", "Measured on Fe3Co (phase not stated): saturation moment per atom 2.5 μB (approximate peak value of Fe-Co alloys near this composition)."], "ground_state": {"method": "r²SCAN", "program": "dft", "energy_above_hull_meV_per_atom": 27}, "notes_on_the_results": {"notes": ["By their coarse meshes of k-points, the list's energies can be several meV off.", "The polarisation is averaged over about 0.1 eV, and is negative since it favours the minority spin.", "Another structure of this formula, one from the Materials Project in space group P4/mmm, lies 21 meV per atom below the crystal.", "This is the lowest state found from 40 collinear starts. The list's distances and energies, per Fe or Co atom, are from rougher runs with fewer k-points, on the structure relaxed from parallel spins. With the two compared states relaxed and with the full k-points, the best other state lies 97 meV per Fe or Co atom higher. The list leaves out further states, from +209 up."]}}